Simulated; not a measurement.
{"formula": "La3PaS7", "space_group": "Cmcm", "property": "Bader charges", "method": {"name": "r²SCAN+rVV10, with Bader's analysis of the density", "program": "our DFT code", "known_error": "In our tests on over 100 crystals, our DFT code's and VASP's mean charges of an element differed by 0.01 e in the median, and by about 0.3 e at most, in perchlorates, where our DFT code's match a calculation with all the electrons."}, "notes": ["Sites are numbered by element in the order of the structure's list, and are given only where an element's atoms differ by 0.05 e or more.", "A Bader charge is not an oxidation state: in a salt it's usually smaller, and in an alloy it also counts how the atoms share the space.", "Our own script averages the atoms' charges, and gives any maximum of the density on a bond between two like atoms of a non-metal or metalloid to those atoms.", "The values leave out spin–orbit coupling.", "The remaining notes are on the crystal's structure and ground state.", "Few compounds of Pa have been made, so a missing competing phase is likelier than usual.", "The gap in r²SCAN+rVV10 is typically 20 to 30% too narrow, by our tests.", "With spin–orbit coupling a gap in r²SCAN+rVV10 is usually too narrow, so it needn't be nearer the real one than the gap without."], "structure": {"cell": {"a": 9.28, "b": 13.392, "c": 9.631}, "sites": [["La", "4a", 0, 0, 0], ["La", "8g", 0.2296, 0.2721, 0.25], ["Pa", "4b", 0, 0.5, 0], ["S", "4c", 0, 0.1345, 0.25], ["S", "4c", 0, 0.4212, 0.25], ["S", "4c", 0, 0.8724, 0.25], ["S", "16h", 0.2116, 0.3737, 0.5298]], "relaxed_in": "r²SCAN+rVV10", "starting_structure": "a calculated one from the Alexandria database"}, "values": {"mean_charges_e": {"La": 1.97, "Pa": 2.35, "S": -1.18}, "charges_of_unlike_sites_e": {"La1": 2.01, "La2": 1.95, "S1": -1.23, "S2": -1.14, "S3": -1.3, "S4": -1.15}, "mean_basin_volumes_Å3": {"La": 21.5, "Pa": 18.8, "S": 30.9}}, "ground_state": {"method": "r²SCAN+rVV10", "program": "our DFT code", "energy_above_hull_meV_per_atom": 54, "magnetic_order": "none"}, "run_times": {"this_property": ["Our DFT code, r²SCAN+rVV10 single point with Bader charges (22 atoms, 60 k-points): 29 s on 16 vCPUs (Intel Xeon)."]}}